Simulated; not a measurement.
{"formula": "Mg5NiAu4", "space_group": "P4/mmm", "property": "plasma frequency and Fermi velocity", "method": {"name": "r²SCAN", "program": "The DFT code and BoltzTraP2 26.3.1", "known_error": "In our tests on 28 metals, its plasma frequencies missed the measured ones by 13% in the median and were mostly too high, most of all in the magnets Fe and FeSn, at 1.7 and 2.6 times the measured."}, "notes": ["BoltzTraP2 interpolated the bands from 1965 irreducible k-points. The sums over the Fermi surface are at 300 K, without spin–orbit coupling. The plasma frequency is Drude's, unscreened. All electrons are taken to have one mean free path λ, which isn't calculated. Correlations that make electrons heavier are left out."], "structure": {"cell": {"a": 3.232, "c": 16.031}, "sites": [["Mg", "1a", 0, 0, 0], ["Mg", "2g", 0, 0, 0.207], ["Mg", "2g", 0, 0, 0.4113], ["Ni", "1d", 0.5, 0.5, 0.5], ["Au", "2h", 0.5, 0.5, 0.1043], ["Au", "2h", 0.5, 0.5, 0.3119]], "relaxed_in": "r²SCAN", "starting_structure": "a calculated one from the Alexandria database"}, "values": {"plasma_frequency_eV": 7.19, "rms_fermi_velocity_1e5_m_per_s": 10.3, "resistivity_times_mean_free_path_1e-16_ohm_m2": 10.2, "lowest_plasma_frequency_eV": 6.3, "highest_plasma_frequency_eV": 7.59, "resistivity_times_mean_free_path_along_best_axis_1e-16_ohm_m2": 9.38, "resistivity_times_mean_free_path_along_worst_axis_1e-16_ohm_m2": 12.5}, "ground_state": {"method": "r²SCAN", "program": "dft", "energy_above_hull_meV_per_atom": 35, "magnetic_order": "none"}, "notes_on_the_results": {"notes": ["The plasma frequency is 7.59 eV in the ab plane and 6.30 along c, with a root mean square of 7.19. On their own k-mesh, these sums have 0.31 states per eV and atom at the Fermi level.", "The resistivity times λ is 9.38 × 10⁻¹⁶ Ω m² in the ab plane and 12.5 along c, with a harmonic mean of 10.2."]}, "run_times": {"this_property": ["r²SCAN single point with band energies (10 atoms, 288 k-points, bands at 56 k-points): 18 s on 4 vCPUs (AMD EPYC).", "r²SCAN single point with band energies, 9 runs (10 atoms, 288 k-points): from 11 s (bands at 132 k-points) to 26 s (bands at 983 k-points) on 16 vCPUs (AMD EPYC), summing to 2.7 min.", "BoltzTraP2, band interpolation and Boltzmann transport, 5 runs (10 atoms, 9 bands): from 15 s (56 irreducible k-points) to 41 s (1,965 irreducible k-points) on 4 vCPUs (AMD EPYC), summing to 1.8 min.", "Together these used 51 vCPU-minutes."]}}